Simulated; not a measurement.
{"formula": "RbKSeS", "space_group": "P3m1", "property": "effective masses", "method": {"name": "r²SCAN+rVV10 without spin–orbit coupling or phonons, as the bare bands' conductivity masses, averaged over each edge's carriers at 300 K", "program": "The DFT code and BoltzTraP2 26.3.1", "known_error": "In our tests against HSE06 with spin–orbit coupling, r²SCAN's mean masses were 8% off for the electrons of 12 semiconductors and 13% off for the holes of nine, which were mostly too light."}, "notes": ["A carrier's mass is the harmonic mean over directions.", "The distance to the next band is the least at one k-point, among the states within 0.1 eV of the edge.", "Spin–orbit coupling splits a degenerate valence top, and can make the holes' density-of-states mass lighter.", "The remaining notes are on the crystal's structure and ground state.", "The gap in r²SCAN+rVV10 is typically 20 to 30% too narrow, by our tests."], "values": {"electron_mass_mₑ": 0.4, "electron_masses_by_direction_mₑ": {"in the ab plane": 1.3, "along c": 0.17}, "electron_density_of_states_mass_mₑ": 0.63, "effective_density_of_conduction_states_at_300_K_per_cm3": 1.2e+19, "conduction_bottom_at": "A", "distance_to_the_next_conduction_band_eV": 2.27, "hole_mass_mₑ": 2.3, "hole_masses_by_direction_mₑ": {"in the ab plane": 4.2, "along c": 1.2}, "hole_density_of_states_mass_mₑ": 3.9, "effective_density_of_valence_states_at_300_K_per_cm3": 2e+20, "valence_top_at": "Γ", "distance_to_the_next_valence_band_eV": 0.0}, "structure": {"cell": {"a": 5.155, "c": 5.89}, "sites": [["Rb", "1a", 0, 0, 0], ["K", "1b", "1/3", "2/3", 0.471], ["Se", "1c", "2/3", "1/3", 0.6812], ["S", "1c", "2/3", "1/3", 0.2928]], "relaxed_in": "r²SCAN+rVV10", "starting_structure": "a calculated one from the Alexandria database"}, "ground_state": {"method": "r²SCAN+rVV10", "program": "dft", "energy_above_hull_meV_per_atom": 19, "magnetic_order": "none"}, "notes_on_the_results": {"notes": ["Two bands meet at the valence top, to within 5 meV."]}, "run_times": {"this_property": ["r²SCAN+rVV10 single point with band energies, 4 runs (4 atoms, 100 k-points): from 6 s (bands at 55 k-points) to 17 s (bands at 279 k-points) on 4 vCPUs, summing to 47 s.", "r²SCAN+rVV10 single point with band energies, 2 runs (4 atoms, 100 k-points, bands at 320 k-points): 7 to 11 s each on 16 vCPUs (Intel Xeon).", "BoltzTraP2, band interpolation and Boltzmann transport (4 atoms, 3 bands, 658 irreducible k-points): 39 s on 4 vCPUs (Intel Xeon).", "Together these used 11 vCPU-minutes."]}}